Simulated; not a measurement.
{"formula": "PtSi", "space_group": "Pnma", "property": "phonon spectrum", "method": {"name": "harmonic phonons by finite displacements in r²SCAN", "program": "Our DFT code for the forces and phonopy 4.13 for the interpolation, with our own scripts for the force constants and sums", "known_error": "In our tests of r²SCAN, 11 of 136 crystals with a measured structure had an imaginary mode, and in 7 crystals whose lowest mode was at 20i to 73i cm⁻¹, VASP's lay within 9 cm⁻¹ of it."}, "notes": ["The force constants are from frozen waves at 8 distinct wavevectors, on a superlattice that is at least 7 Å across.", "The electrons are smeared by 0.15 eV, which weakens any anomaly that comes from the Fermi surface.", "The zone's boundary is listed only where a wave doubles the cell.", "In a metal an imaginary mode can depend on the functional: in our test on a compound without moments, one of about 70i cm⁻¹ in r²SCAN was a real 75 in PBEsol.", "The k-points can move a metal's low modes far: in our tests a denser mesh raised one by half in one metal, and made a large imaginary one real in another.", "The dispersion's lines are in the reciprocal axes of the conventional cell, and run from Γ up to the wave that doubles the primitive cell. A point with * is interpolated, which is least sure for the lowest branches, and can make a real mode imaginary. On a superlattice under 10 Å across, a low mode with * can be off by half or more, as one was in our test of HfVGe.", "A negative frequency is an imaginary one.", "Wavevectors q are in the reciprocal axes of the conventional cell.", "The values leave out spin–orbit coupling."], "caution": "Some of these results are doubtful; see the notes after them.", "values": {"has_imaginary_modes": true, "most_imaginary_frequency_cm-1": -29, "most_imaginary_at": "Γ", "highest_frequency_cm-1": 420, "optical_frequencies_at_gamma_cm-1": [-29, 69, 74, 81, 92, 138, 147, 157, 159, 212, 220, 253, 268, 288, 291, 304, 304, 353, 360, 408, 411], "frequencies_at_zone_boundary_cm-1": {"q = (0, 0, 1/2)": [27, 27, 64, 64, 78, 78, 108, 108, 119, 119, 156, 156, 228, 228, 277, 277, 277, 277, 302, 302, 364, 364, 407, 407], "q = (1/2, 0, 0)": [30, 30, 62, 62, 83, 83, 101, 101, 117, 117, 144, 144, 232, 232, 279, 279, 285, 285, 300, 300, 356, 356, 408, 408], "q = (1/2, 0, 1/2)": [46, 46, 81, 81, 87, 87, 100, 100, 121, 121, 126, 126, 235, 235, 268, 268, 283, 283, 302, 302, 373, 373, 410, 410], "q = (0, 1/2, 0)": [64, 64, 101, 101, 103, 103, 115, 115, 126, 126, 156, 156, 227, 227, 248, 248, 321, 321, 352, 352, 353, 353, 386, 386], "q = (0, 1/2, 1/2)": [68, 68, 87, 87, 91, 91, 119, 119, 135, 135, 159, 159, 228, 228, 244, 244, 313, 313, 342, 342, 364, 364, 401, 401], "q = (1/2, 1/2, 1/2)": [86, 86, 86, 86, 96, 96, 96, 96, 127, 127, 127, 127, 228, 228, 228, 228, 334, 334, 334, 334, 378, 378, 378, 378], "q = (1/2, 1/2, 0)": [92, 92, 92, 92, 108, 108, 108, 108, 119, 119, 119, 119, 230, 230, 230, 230, 340, 340, 340, 340, 369, 369, 369, 369]}, "dispersion_cm-1": {"(ζ, 0, 0)": {"ζ = 0": [-29, 0, 0, 0, 69, 74, 81, 92, 138, 147, 157, 159, 212, 220, 253, 268, 288, 291, 304, 304, 353, 360, 408, 411], "ζ = 1/8*": [-25, 13, 20, 32, 70, 73, 84, 92, 138, 145, 155, 156, 214, 225, 253, 269, 287, 292, 304, 304, 353, 360, 408, 411], "ζ = 1/4*": [-9, 24, 38, 58, 71, 73, 90, 91, 136, 139, 145, 152, 218, 235, 256, 272, 286, 294, 302, 304, 354, 360, 407, 410], "ζ = 3/8*": [23, 30, 52, 68, 78, 80, 87, 103, 120, 132, 141, 148, 225, 237, 269, 275, 283, 296, 298, 302, 355, 358, 407, 409], "ζ = 1/2": [30, 30, 62, 62, 83, 83, 101, 101, 117, 117, 144, 144, 232, 232, 279, 279, 285, 285, 300, 300, 356, 356, 408, 408]}, "(0, ζ, 0)": {"ζ = 0": [-29, 0, 0, 0, 69, 74, 81, 92, 138, 147, 157, 159, 212, 220, 253, 268, 288, 291, 304, 304, 353, 360, 408, 411], "ζ = 1/8*": [23, 25, 34, 50, 70, 77, 82, 103, 134, 145, 158, 159, 213, 220, 246, 286, 288, 303, 305, 307, 355, 357, 401, 408], "ζ = 1/4*": [43, 65, 65, 71, 74, 93, 97, 117, 126, 140, 157, 159, 218, 222, 237, 283, 310, 313, 319, 331, 352, 360, 384, 399], "ζ = 3/8*": [56, 70, 86, 90, 92, 104, 112, 120, 125, 130, 155, 158, 224, 230, 231, 268, 318, 319, 343, 348, 351, 365, 373, 392], "ζ = 1/2": [64, 64, 101, 101, 103, 103, 115, 115, 126, 126, 156, 156, 227, 227, 248, 248, 321, 321, 352, 352, 353, 353, 386, 386]}, "(0, 0, ζ)": {"ζ = 0": [-29, 0, 0, 0, 69, 74, 81, 92, 138, 147, 157, 159, 212, 220, 253, 268, 288, 291, 304, 304, 353, 360, 408, 411], "ζ = 1/8*": [-26, 15, 19, 35, 68, 77, 81, 91, 135, 146, 157, 159, 215, 221, 254, 269, 286, 293, 303, 304, 352, 366, 398, 417], "ζ = 1/4*": [-17, 27, 37, 65, 69, 80, 87, 89, 129, 141, 156, 158, 221, 223, 259, 271, 283, 296, 297, 304, 352, 379, 386, 420], "ζ = 3/8*": [15, 31, 53, 72, 72, 84, 96, 98, 121, 132, 156, 156, 226, 226, 266, 274, 280, 288, 299, 303, 357, 374, 394, 417], "ζ = 1/2": [27, 27, 64, 64, 78, 78, 108, 108, 119, 119, 156, 156, 228, 228, 277, 277, 277, 277, 302, 302, 364, 364, 407, 407]}}, "density_of_states": {"bin_width_cm-1": 25, "percent_of_modes": [0, 3, 8, 14, 12, 9, 3, 0, 4, 8, 4, 4, 9, 5, 9, 6, 2], "percent_imaginary": 0.1}, "mean_frequency_cm-1": null, "zero_point_energy_meV_per_atom": null, "vibrational_entropy_J_per_K_mol_atoms": null, "isochoric_heat_capacity_J_per_K_mol_atoms": null}, "structure": {"cell": {"a": 5.614, "b": 3.609, "c": 5.955}, "sites": [["Pt", "4c", 0.0065, 0.25, 0.194], ["Si", "4c", 0.3219, 0.25, 0.9176]], "relaxed_in": "r²SCAN", "starting_structure": "a measured one from the Crystallography Open Database"}, "ground_state": {"method": "r²SCAN", "program": "our DFT code", "energy_above_hull_meV_per_atom": 0, "magnetic_order": "none"}, "notes_on_the_results": {"notes": ["There are imaginary modes at 1 of the 8 wavevectors that were calculated. The lowest calculated mode is 29i cm⁻¹ at Γ. It has 96% of its kinetic energy on Pt, and moves the atoms mostly along b. Pt moves furthest. So the crystal, as calculated, would distort at 0 K, unless zero-point motion prevents it. Heat can make such a structure stable, which harmonic phonons can't show.", "The sums over the modes don't count as values, since they need every mode to be real. With every imaginary mode, which is 0.1% of all, taken as a real one of the same size, the sums over the zone give a mean frequency of 206 cm⁻¹, a zero-point energy of 38.3 meV per atom, and at 298 K an entropy of 31.3 and a heat capacity of 22.5 J/(K·mol of atoms). The lowest gap in the spectrum runs from 159 to 212 cm⁻¹."]}, "run_times": {"this_property": ["Our DFT code, r²SCAN single point (8 atoms, 720 k-points): 10 s on 4 vCPUs (AMD EPYC).", "Our DFT code, r²SCAN single point, 32 runs: from 12 s (8 atoms, 720 k-points) to 58 s (16 atoms, 360 k-points) on 16 vCPUs (AMD EPYC), summing to 16 min.", "phonopy, phonon spectrum and thermal properties from given force constants (8 atoms): 2 s on 4 vCPUs (AMD EPYC).", "phonopy, phonon density of states from given force constants (8 atoms): 2 s on 4 vCPUs (AMD EPYC).", "phonopy, phonon dispersion from given force constants (8 atoms): 2 s on 4 vCPUs (AMD EPYC).", "Together these used 4.2 vCPU-hours."]}}